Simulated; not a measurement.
{"formula": "Mg6MnCrO8", "space_group": "P4/mmm", "property": "lattice thermal conductivity", "of": {"temperature_K": 300}, "method": {"name": "harmonic phonons by finite displacements in r²SCAN+U", "program": "Our DFT code for the forces and phonopy 4.13 for the interpolation, with our own scripts for the force constants and sums", "known_error": "In our tests of r²SCAN, 11 of 136 crystals with a measured structure had an imaginary mode, and in 7 crystals whose lowest mode was at 20i to 73i cm⁻¹, VASP's lay within 9 cm⁻¹ of it."}, "notes": ["The electrons are smeared by 0.15 eV, which weakens any anomaly that comes from the Fermi surface.", "r²SCAN can invent an imaginary mode in a magnetic metal: in our test it gave a stable ferromagnet (hcp Co) a large one, in two programs.", "The k-points can move a metal's low modes far: in our tests a denser mesh raised one by half in one metal, and made a large imaginary one real in another.", "The remaining notes are on the crystal's structure and ground state.", "r²SCAN+U can choose the wrong magnetic order, or give one to a crystal that really has none."], "caution": "Some of these results are doubtful; see the notes after them.", "structure": {"cell": {"a": 4.295, "c": 8.453}, "sites": [["Mg", "1a", 0, 0, 0], ["Mg", "1b", 0, 0, 0.5], ["Mg", "4i", 0, 0.5, 0.2525], ["Mn", "1c", 0.5, 0.5, 0], ["Cr", "1d", 0.5, 0.5, 0.5], ["O", "2e", 0, 0.5, 0.5], ["O", "2f", 0, 0.5, 0], ["O", "2g", 0, 0, 0.2497], ["O", "2h", 0.5, 0.5, 0.2547]], "relaxed_in": "r²SCAN+U (U = 1.7 eV on Mn and 1 eV on Cr)", "starting_structure": "a calculated one from the Materials Project"}, "values": {"conductivity_W_per_m_K": null}, "ground_state": {"method": "r²SCAN+U", "program": "our DFT code", "energy_above_hull_meV_per_atom": 98, "magnetic_order": "ferromagnetic"}, "notes_on_the_results": {"notes": ["No conductivity was calculated, since the Boltzmann equation needs every phonon to be real.", "The imaginary modes weren't calculated again with more k-points, although too few can make one where the bands are steep.", "There are imaginary modes at 4 of the 6 wavevectors that were calculated. The lowest calculated mode is 1880i cm⁻¹ at M. It has 96% of its kinetic energy on O, and moves the atoms mostly perpendicular to c. O moves furthest. So the crystal, as calculated, would distort at 0 K. But the noise in the force constants is put at 19.11 eV/Å², far above the usual. With a Hubbard U that can mean that the slightest shifts rearrange the electrons, so that the forces aren't proportional to them. The size of that frequency then means little.", "With a Hubbard U, so large an imaginary mode, beside unusually noisy force constants, probably means that the electrons' calculated state is itself unstable, or nearly so, to an order of charges or orbitals that its cell or symmetry leaves out. It then doesn't show that the real crystal distorts. So none of its frequencies counts as a value.", "The remaining notes are on the crystal's structure and ground state.", "Another structure of this formula, one from the Materials Project in space group P4/mmm too but with its atoms arranged differently, lies 6 meV per atom below the crystal.", "The lowest calculated mixture of competing phases rests on the fitted energy of Mn, with which that metal's compounds are usually off by 0.1 eV for each of its atoms, and seldom by over 0.3. Alloys and other metal-rich compounds of Mn are left out in r²SCAN+U, and one of them might lower the mixture.", "The Cr ions lie on a symmetry axis and, by a rough count from the net moment, may have their d level partly filled, and no run started from a Jahn–Teller distortion that alternates from ion to ion. So r²SCAN+U could have missed a gap that needs such a distortion, or an order of the orbitals or charges.", "The crystal comes out as a metal with its U, which suits insulators: a U favours moments, and an order of charges or orbitals that would open a gap can be missed."]}, "run_times": {"this_property": ["Our DFT code, r²SCAN+U single point (16 atoms, 288 k-points, spin-polarised): 44 s on 4 vCPUs (Intel Xeon).", "Our DFT code, r²SCAN+U single point, 48 runs (spin-polarised): from 15 s (16 atoms, 288 k-points) to 8.1 min (32 atoms, 144 k-points) on 16 vCPUs, summing to 82 min.", "phonopy, phonon spectrum and thermal properties from given force constants (16 atoms): 2 s on 4 vCPUs (AMD EPYC).", "phonopy, phonon density of states from given force constants (16 atoms): 2 s on 4 vCPUs (AMD EPYC).", "Together these used 22 vCPU-hours."]}}